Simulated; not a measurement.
{"title": "On amorphous HfOF₂, one Hf atom takes 3 HCOO in exchange for the surface's halide", "sort": "ligand exchange", "process": "A model of a step in thermal atomic layer etching. Materials and reagents are varied systematically, so this pair needn't be a known or workable etch.", "surface": "amorphous HfOF₂. The reacting atom is one of the top Hf atoms, chosen for its bonds to F. As prepared it has 6 F as neighbours, of which 1 F is terminal. But the starting surface here is a rebuilt form that a search found, 0.24 eV below the prepared one in r²SCAN+rVV10, in which the Hf atom has moved 2.1 Å and has 6 F and 1 O as neighbours.", "notation": "Each energy is that of its equation's right side less the left, so it's negative where energy is released. What isn't in square brackets is a gas.", "series": [{"series": "On fluorides and fluorinated surfaces, a metal atom takes 3 HCOO in exchange for the surface's halide", "what_changes": "the surface", "here": "amorphous HfOF₂"}, {"series": "On amorphous HfOF₂, one Hf atom takes 3 of an anionic ligand in exchange for the surface's halide", "what_changes": "the ligand", "here": "HCOO"}, {"series": "On amorphous HfOF₂, one Hf atom takes one HCOO after another", "what_changes": "their number", "here": 3}], "method": {"slab": "The slab is the lowest of 16 melts that were quenched within about 25 ps by the learned potential PET-MAD with D3(BJ). Both its sides were relaxed in r²SCAN+rVV10 before its lowest atoms were held. For this record DFT relaxed all but the 36 held atoms of the slab's 104 (Hf₂₆O₂₆F₅₂), in a periodic cell of 11.80 by 11.80 Å at 90° (1.39 nm²) that is 32.5 Å high.", "dft": "Plane-wave PAW DFT in our DFT code, with a cutoff of 570 eV (around which the plane waves fade out), the Γ point alone, Gaussian smearing of 0.02 eV and a dipole correction. Each gas is one molecule in a box, at the same cutoff. Structures were converged on r²SCAN+rVV10's own forces, to 0.03 eV/Å unless a doubt says otherwise, by our optimiser, in which a learned potential only chooses the next point. Each energy is then a single point with a search for lower electronic states, magnetic ones included. The values in HSE06-D3(BJ), rev-vdW-DF2, RPBE and ωB97M-V are such single points on r²SCAN+rVV10's structures, and not those methods' own minima or saddles. RPBE has no dispersion term, so can put a state that dispersion binds, as it does a large adsorbed molecule, far too high.", "search": "Each changed surface was searched with the potential PET-MAD-S 1.6, learned from r²SCAN without spin, with D3(BJ) added, in 480 to 624 relaxations from random starts, short hot dynamics, ligands placed anew and hops of anions. Only forms in which every ligand is whole and bonded to the reacting atom, and no other metal atom has moved by over 1.6 Å, were counted. Those counts include a deeper search, from new starts and with more moves of anions, for the surface with 2 HCOO on its Hf atom and 2 F fewer, the surface with 3 HCOO on its Hf atom and 3 F fewer and the surface without its Hf atom and 4 F. The vacancy was also searched without the limit on moves, which gained 0.1 eV at most. More starts were then made from these states' forms and their relatives' (with other ligands, or more or fewer, on this slab or a like one), and most were first relaxed and ranked with a second learned potential. Such a start led DFT to the given form of [the starting surface] and [the surface with 2 HCOO on its Hf atom and 2 F fewer]. This record's counts and times leave out that ranking, and the starts that weren't kept. Molecules' shapes and spins were searched with the learned potential OrbMol-v2. DFT relaxed the lowest one or few of each, and its own lowest is given. A lower form may exist."}, "known_errors": ["This sort missed our check against the temperatures at which chlorosilanes and TiCl₄ begin to etch fluoride powders, which tests only an order. Over 17 cases, the energy of an atom's whole removal from one flat face in r²SCAN+rVV10 put 28 of 38 like pairs (74%) in the measured order, where the mark was 75% and chance gives 50%. Those cases rest on seven slabs, and no other ligand or sort of surface was tested.", "A search with twice the effort and another seed led DFT to a form of one of the changed surfaces over 0.1 eV lower in 11 of 46 repeated cases (by up to 1.33 eV). Those repeats were made without any deeper search. On halides, slabs with 1.5 to 2.1 times the atoms changed 12 cases' energies by 0.076 eV on average (2.1% of their mean size), and by at most 0.22. VASP, on the same structures and where it found the same total moments, changed 26 cases' energies by 0.035 eV on average (1.3% of their mean size), and by at most 0.18. A finer k-mesh changed 24 cases' energies by 0.007 eV on average (0.2% of their mean size), and by at most 0.08.", "With two or more ligands on the atom, one search alone can miss a far lower form. ", "Molecules and crystals passed our check of the changes between like cases, against measured or tabulated enthalpies, which include the vibrations that these energies lack. r²SCAN+rVV10's mean errors, with their shares of the enthalpies' mean size, were 0.17 eV (5%) for 19 sublimations of halides, 0.10 eV (9%) for 13 gaseous dimers and adducts, 0.31 eV (33%) for 9 gas reactions that each exchange two to four F for Cl (half of it from InF₃ alone) and 0.33 eV (35%) for 4 reactions that form gaseous acetylacetonates. In the first two groups its values mostly lie above the enthalpies. On r²SCAN+rVV10's structures the four shares were 4, 8, 50 and 52% in HSE06-D3(BJ); 11, 10, 39 and 46% in rev-vdW-DF2; 43, 42, 41 and 53% in RPBE; 4, 5, 35 and 24% in ωB97M-V.", "Energies are electronic ones, extrapolated to no smearing, with no zero-point, thermal or entropy terms and no spin–orbit coupling. They hold for this slab and coverage, and the slab's size wasn't varied for this case.", "These are differences between minima. No barrier was calculated, nor any decomposition of the ligands, and each gas is the one written molecule, though some would condense or form larger ones."], "doubts": ["An amorphous surface has many unlike sites, and this is one site of one small model."], "values": [{"quantity": "energy to take up the last ligand from its acid", "definition": "[the surface with 2 HCOO on its Hf atom and 2 F fewer] + HCOOH → [the surface with 3 HCOO on its Hf atom and 3 F fewer] + HF", "eV": {"r²SCAN+rVV10": 0.03, "HSE06-D3(BJ)": -0.03, "rev-vdW-DF2": 0.11, "ωB97M-V": 0.0}}, {"quantity": "energy for the atom to leave with its ligands", "definition": "[the surface with 3 HCOO on its Hf atom and 3 F fewer] → [the surface without its Hf atom and 4 F] + HfF(HCOO)₃", "eV": {"r²SCAN+rVV10": 4.19, "HSE06-D3(BJ)": 3.86, "rev-vdW-DF2": 3.29, "RPBE": 0.78, "ωB97M-V": 4.33}, "agreement": "The 4 methods with dispersion agree on the sign, and span 1.04 eV, or 25% of r²SCAN+rVV10's value. RPBE, without dispersion, has the same sign as r²SCAN+rVV10."}, {"quantity": "energy for the atom to leave as its plain halide", "definition": "[the starting surface] → [the surface without its Hf atom and 4 F] + HfF₄", "eV": {"r²SCAN+rVV10": 3.19, "HSE06-D3(BJ)": 2.64, "rev-vdW-DF2": 2.25, "ωB97M-V": 3.29}}, {"quantity": "energy of the whole removal from this site", "definition": "[the starting surface] + 3 HCOOH → [the surface without its Hf atom and 4 F] + HfF(HCOO)₃ + 3 HF", "eV": {"r²SCAN+rVV10": 3.57, "HSE06-D3(BJ)": 3.12, "rev-vdW-DF2": 2.87, "ωB97M-V": 3.58}}], "notes": ["With 3 HCOO, the Hf atom has moved 2.3 Å from its place in the rebuilt surface."], "states": {"about": "All of these are r²SCAN+rVV10's, unless a key names another method. An atom's number is its place in the cell, and a bonded neighbour is any atom within about 1.3 times the sum of the covalent radii. A slab's gap and edges are those of the whole thin slab at its k-points, surface states and underside included, so they aren't the material's own. Where a molecule has no bound empty level, its LUMO is a state of its box. The dipole is the whole cell's, and is positive where its positive end is on top. Numbers differ from state to state. Positions are those of the reacting atom, its ligands and their bonded neighbours, or of the atoms around a vacancy, with the vacuum along +z.", "each": [{"state": "the starting surface", "formula": "Hf₂₆O₂₆F₅₂", "other_starts_relaxed_by_dft_lie_higher_by_eV": [0.24], "bonded_neighbours_Å": {"Hf59": "F48 1.88, F13 2.02, F25 2.12, F28 2.12, F46 2.13, F42 2.18, O89 2.20"}, "bonds_that_tie_it_to_the_surface_Å": {"Hf59": [2.02, 2.12, 2.12, 2.13, 2.18, 2.2]}, "bader_charges_e": {"Hf59": 2.86}, "gap_eV": {"r²SCAN+rVV10": 4.99, "HSE06-D3(BJ)": 6.2}, "band_edges_from_the_vacuum_eV": {"r²SCAN+rVV10": {"highest_filled": -8.75, "lowest_empty": -3.75}, "HSE06-D3(BJ)": {"highest_filled": -9.54, "lowest_empty": -3.34}}, "dipole_e_Å": -0.16, "positions_Å": "F13 4.50 -0.51 15.27; F25 7.27 -3.07 15.65; F28 6.74 0.88 15.06; F42 4.94 -2.58 16.37; F46 8.11 -1.32 14.35; F48 6.92 -0.79 17.37; Hf59 6.40 -1.14 15.60; O89 5.67 -2.30 13.86"}, {"state": "the surface with 2 HCOO on its Hf atom and 2 F fewer", "formula": "Hf₂₆C₂H₂O₃₀F₅₀", "other_starts_relaxed_by_dft_lie_higher_by_eV": [0.07, 0.2, 0.25, 0.41], "bonded_neighbours_Å": {"Hf57": "F46 1.89, F13 2.02, F44 2.12, F25 2.12, O109 2.10, O103 2.22, O87 2.24"}, "bonds_that_tie_it_to_the_surface_Å": {"Hf57": [2.02, 2.12, 2.12, 2.24]}, "ligands'_bonds_to_metal_atoms_Å": ["HCOO: O103–Hf54 2.33, O103–Hf57 2.22, O105–Hf58 2.20", "HCOO: O107–Hf64 2.07, O109–Hf57 2.10"], "rise_from_its_starting_place_Å": 0.56, "bader_charges_e": {"Hf57": 2.83, "O103": -1.29, "O105": -1.25, "O107": -1.28, "O109": -1.26, "sum over the ligands": -1.35}, "gap_eV": {"r²SCAN+rVV10": 4.86, "HSE06-D3(BJ)": 6.1}, "dipole_e_Å": 0.26}, {"state": "the surface with 3 HCOO on its Hf atom and 3 F fewer", "formula": "Hf₂₆C₃H₃O₃₂F₄₉", "other_starts_relaxed_by_dft_lie_higher_by_eV": [0.1, 0.1, 0.14], "bonded_neighbours_Å": {"Hf56": "F23 1.90, F26 2.06, F38 2.09, F44 2.19, O112 2.15, O104 2.15, O106 2.16"}, "bonds_that_tie_it_to_the_surface_Å": {"Hf56": [2.06, 2.09, 2.19]}, "ligands'_bonds_to_metal_atoms_Å": ["HCOO: O102–Hf50 2.14, O104–Hf56 2.15", "HCOO: O106–Hf56 2.16, O108–Hf59 2.28, O108–Hf60 2.51", "HCOO: O110–Hf72 2.07, O112–Hf56 2.15"], "rise_from_its_starting_place_Å": 0.56, "bader_charges_e": {"Hf56": 2.9, "O102": -1.27, "O104": -1.27, "O106": -1.27, "O108": -1.3, "O110": -1.28, "O112": -1.28, "sum over the ligands": -2.1}, "gap_eV": {"r²SCAN+rVV10": 4.39, "HSE06-D3(BJ)": 5.57}, "band_edges_from_the_vacuum_eV": {"r²SCAN+rVV10": {"highest_filled": -7.5, "lowest_empty": -3.11}, "HSE06-D3(BJ)": {"highest_filled": -8.24, "lowest_empty": -2.66}}, "dipole_e_Å": 0.83, "positions_Å": "F23 7.88 0.12 17.99; F26 7.13 1.23 15.15; F38 10.06 -0.07 15.01; F44 8.26 -1.68 14.63; Hf50 3.86 -2.70 14.66; Hf56 8.32 -0.11 16.16; Hf59 11.82 0.83 14.06; Hf60 11.36 4.53 14.22; Hf72 12.49 -2.14 15.34; O102 4.84 -2.58 16.56; C103 5.84 -1.90 16.93; O104 6.38 -1.04 16.20; H105 6.24 -2.09 17.93; O106 9.37 1.69 16.73; C107 10.32 2.46 16.53; O108 11.15 2.42 15.56; H109 10.46 3.28 17.25; O110 11.28 -2.59 16.96; C111 10.07 -2.69 17.32; O112 9.17 -1.87 17.04; H113 9.81 -3.55 17.93"}, {"state": "HCOOH", "formula": "CH₂O₂", "bonded_neighbours_Å": {"H1": "O2 0.97"}, "bader_charges_e": {"H1": 0.59, "O4": -1.21}}, {"state": "HF", "formula": "HF", "bonded_neighbours_Å": {"H1": "F2 0.92"}, "bader_charges_e": {"H1": 0.72, "F2": -0.72}}, {"state": "the surface without its Hf atom and 4 F", "formula": "Hf₂₅O₂₆F₄₈", "other_starts_relaxed_by_dft_lie_higher_by_eV": [0.02, 0.18, 0.25, 0.31], "bonded_neighbours_Å": {"O84": "Hf52 2.00, Hf49 2.10, Hf50 2.25", "F23": "Hf49 1.91", "Hf52": "F45 1.90, F11 2.25, O84 2.00, O91 2.01, O81 2.18, O86 2.30", "F26": "Hf61 1.88", "Hf49": "F23 1.91, F5 2.12, O99 2.01, O85 2.07, O84 2.10, O98 2.19", "Hf61": "F26 1.88, F47 2.04, F34 2.06, F6 2.07, F33 2.09, F9 2.13, F17 2.20", "F44": "Hf70 1.89", "Hf54": "O81 2.01, O96 2.01, O99 2.02, O94 2.08, F24 2.04, F36 2.16"}, "gap_eV": {"r²SCAN+rVV10": 5.14, "HSE06-D3(BJ)": 6.32}, "dipole_e_Å": -0.27, "positions_Å": "F23 4.69 -2.60 16.43; F26 7.35 1.70 15.04; F44 -0.54 -2.48 16.90; Hf49 3.75 -2.59 14.77; Hf52 7.45 -3.10 13.52; Hf54 4.78 -5.40 12.50; Hf61 6.44 1.83 13.40; O84 5.61 -2.37 13.82"}, {"state": "HfF(HCOO)₃", "formula": "HfC₃H₃O₆F", "other_starts_relaxed_by_dft_lie_higher_by_eV": [0.1], "bonded_neighbours_Å": {"Hf1": "F2 1.89, O7 2.16, O5 2.17, O11 2.17, O13 2.22, O3 2.22, O9 2.22, C12 2.54, C4 2.54, C8 2.54"}, "bader_charges_e": {"Hf1": 2.76, "F2": -0.69, "O3": -1.24, "O5": -1.23, "O7": -1.23, "O9": -1.24, "O11": -1.23, "O13": -1.25}, "homo_lumo_gap_eV": {"r²SCAN+rVV10": 5.79, "HSE06-D3(BJ)": 7.2}, "positions_Å": "Hf1 7.38 7.75 9.59; F2 6.46 6.53 10.70; O3 8.02 9.02 11.29; C4 7.10 9.83 11.01; O5 6.35 9.60 10.01; H6 6.95 10.73 11.62; O7 6.04 7.88 7.89; C8 6.57 6.86 7.34; O9 7.53 6.28 7.92; H10 6.19 6.49 6.38; O11 9.40 7.02 9.88; C12 9.86 7.90 9.10; O13 9.08 8.73 8.54; H14 10.94 7.95 8.90"}, {"state": "HfF₄", "formula": "HfF₄", "bonded_neighbours_Å": {"Hf1": "F5 1.89, F2 1.89, F4 1.89, F3 1.89"}, "bader_charges_e": {"Hf1": 2.78, "F5": -0.69}}]}, "run_times": ["r²SCAN+rVV10 relaxation in our DFT code, with the learned potential PET-MAD choosing the steps, 23 runs (99 to 113 atoms): 48 to 323 s each on 16 vCPUs (AMD EPYC, AMD EPYC 9755, Intel Xeon, Intel Xeon 6975P-C).", "r²SCAN+rVV10 single point in our DFT code, with a search for lower electronic states, 23 runs (99 to 113 atoms): 113 to 581 s each on 16 vCPUs (AMD EPYC, AMD EPYC 9755, Intel Xeon, Intel Xeon 6975P-C).", "search for low forms with the learned potential PET-MAD and D3(BJ), 9 runs (99 to 113 atoms): 1,947 to 4,129 s each on 16 vCPUs (AMD EPYC, Intel Xeon).", "search for low forms with the learned potential PET-MAD and D3(BJ) (104 atoms): 1,740 s on 32 vCPUs (AMD EPYC).", "rev-vdW-DF2 single point in our DFT code, with a search for lower electronic states, 5 runs (99 to 113 atoms): 53 to 138 s each on 16 vCPUs (AMD EPYC, AMD EPYC 9755).", "RPBE single point in our DFT code, with a search for lower electronic states, 5 runs (99 to 113 atoms): 50 to 180 s each on 16 vCPUs (AMD EPYC, AMD EPYC 9755, Intel Xeon).", "HSE06-D3(BJ) single point in our DFT code, with a search for lower electronic states, 3 runs (104 to 113 atoms): 24 to 27 s each on one H100.", "ωB97M-V single point in our DFT code, with a search for lower electronic states, 3 runs (104 to 113 atoms): 55 to 79 s each on one H100.", "search for a molecule's low forms with the learned potential OrbMol-v2, 4 runs (2 to 14 atoms): 11 to 33 s each on 8 vCPUs (AMD EPYC, Intel Xeon).", "r²SCAN+rVV10 relaxation of a molecule in our DFT code, with the learned potential OrbMol-v2 choosing the steps, 5 runs (2 to 14 atoms): 12 to 52 s each on 16 vCPUs (AMD EPYC).", "r²SCAN+rVV10 single point of a molecule in our DFT code, with a search for lower electronic states, 3 runs (2 to 5 atoms): 32 to 57 s each on 8 vCPUs (AMD EPYC).", "rev-vdW-DF2 single point of a molecule in our DFT code, with a search for lower electronic states, 3 runs (2 to 5 atoms): 18 to 22 s each on 8 vCPUs (AMD EPYC).", "RPBE single point of a molecule in our DFT code, with a search for lower electronic states, 3 runs (2 to 5 atoms): 9 to 13 s each on 8 vCPUs (AMD EPYC).", "HSE06-D3(BJ) single point of a molecule in our DFT code, with a search for lower electronic states, 2 runs (2 to 5 atoms): 19 to 28 s each on 8 vCPUs (AMD EPYC).", "ωB97M-V single point of a molecule in our DFT code, with a search for lower electronic states, 2 runs (2 to 5 atoms): 66 to 72 s each on 8 vCPUs (AMD EPYC).", "HSE06-D3(BJ) single point in our DFT code, with a search for lower electronic states, 2 runs (99 atoms): 599 to 848 s each on 16 vCPUs (AMD EPYC, Intel Xeon).", "ωB97M-V single point in our DFT code, with a search for lower electronic states, 2 runs (99 atoms): 1,665 to 1,842 s each on 16 vCPUs (AMD EPYC).", "r²SCAN+rVV10 single point of a molecule in our DFT code, with a search for lower electronic states, 2 runs (14 atoms): 49 to 75 s each on 16 vCPUs (AMD EPYC, Intel Xeon).", "rev-vdW-DF2 single point of a molecule in our DFT code, with a search for lower electronic states (14 atoms): 38 s on 16 vCPUs (AMD EPYC).", "RPBE single point of a molecule in our DFT code, with a search for lower electronic states (14 atoms): 20 s on 16 vCPUs (AMD EPYC).", "HSE06-D3(BJ) single point of a molecule in our DFT code, with a search for lower electronic states, 2 runs (5 to 14 atoms): 11 to 12 s each on one H200.", "ωB97M-V single point of a molecule in our DFT code, with a search for lower electronic states (14 atoms): 36 s on one H200.", "ωB97M-V single point of a molecule in our DFT code, with a search for lower electronic states (5 atoms): 17 s on one H100."]}